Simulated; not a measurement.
{"formula": "Nb2Pt2InAl", "space_group": "Pm", "property": "orbital make-up of the electronic states", "method": {"name": "r²SCAN, with Löwdin's projections of the states", "program": "our DFT code", "known_error": "In our tests on 61 crystals, our DFT code and VASP agreed within 0.05 eV on a centre and 1 point on a share nine times in ten, but another choice of orbitals often changes a share by 10 to 60% of itself, and typically moves a centre by 0.1 eV, or by 0.3 for an early metal's d and 0.7 for a metal's p."}, "notes": ["Our DFT code projects the states on free atoms' orbitals, made orthogonal by Löwdin's method, and our own script averages over energy, so counts and shares are approximate.", "A shell's centre is the mean energy of the middle 80% of its filled states, over all its element's atoms, and its marks are the means around their 10% and 90% points. Its count includes its share of the bonds, so a formally empty shell has one too.", "Energies are from the valence-band top, and states are counted down to −12 eV, or −17 for Nb 4d, In 5s, In 5p and Al 3p. A shell may have gaps between its marks, so its centre is a mean and needn't be a level. Weight in a distant band can pull a mark far out, and the centre too.", "The shares of the highest filled and the lowest empty state are means over any states that are degenerate with them. Those within 0.3 eV can differ, since a flatter band nearby can outweigh that state.", "The rest of the states lies in shells that aren't named, such as most elements' outer s, or in no orbital, as between the atoms. Most metals' empty p shells aren't projected on, so their neighbours' counts and shares take in part of that weight.", "These states are calculated without spin–orbit coupling, which would split In 5p and Pt 5d.", "The remaining notes are on the crystal's structure and ground state.", "In an intermetallic compound, boride, carbide or silicide of a transition metal, the gap in r²SCAN can be too wide as well as too narrow.", "With spin–orbit coupling a gap in r²SCAN is usually too narrow, so it needn't be nearer the real one than the gap without."], "caution": "The crystal's structure or ground state is in some doubt; see the notes after the results.", "values": {"filled_shells": {"Nb 4d": {"electrons_per_atom": 4.1, "centre_eV": -2.31, "lower_mark_eV": -5.5, "upper_mark_eV": -0.6}, "Pt 5d": {"electrons_per_atom": 8.7, "centre_eV": -4.33, "lower_mark_eV": -5.4, "upper_mark_eV": -3.1}, "In 5s": {"electrons_per_atom": 1.1, "centre_eV": -6.05, "lower_mark_eV": -8.1, "upper_mark_eV": -2.5}, "In 5p": {"electrons_per_atom": 2.4, "centre_eV": -2.59, "lower_mark_eV": -5.7, "upper_mark_eV": -0.5}, "Al 3p": {"electrons_per_atom": 2.3, "centre_eV": -2.63, "lower_mark_eV": -5.6, "upper_mark_eV": -0.5}}, "shares_within_0.3_eV_of_the_valence_band_top_percent": {"In 5p": 35, "Al 3p": 34, "Nb 4d": 18, "Pt 5d": 7, "the rest": 6}, "shares_within_0.3_eV_of_the_conduction_band_bottom_percent": {"Nb 4d": 88, "Al 3p": 4, "In 5p": 3, "Pt 5d": 3, "the rest": 3}, "shares_of_the_highest_filled_state_percent": {"In 5p": 44, "Al 3p": 36, "Nb 4d": 13, "the rest": 7}, "shares_of_the_lowest_empty_state_percent": {"Nb 4d": 98, "Pt 5d": 1, "the rest": 2}}, "structure": {"cell": {"a": 10.635, "b": 4.338, "c": 10.65, "beta": 109.44}, "sites": [["Nb", "1a", 0, 0, 0], ["Nb", "1a", 0.2463, 0, 0.7518], ["Nb", "1a", 0.4949, 0, 0.492], ["Nb", "1a", 0.7509, 0, 0.2483], ["Nb", "1b", 0.1227, 0.5, 0.3693], ["Nb", "1b", 0.372, 0.5, 0.122], ["Nb", "1b", 0.6259, 0.5, 0.8756], ["Nb", "1b", 0.8702, 0.5, 0.6226], ["Pt", "1a", 0.0011, 0, 0.2428], ["Pt", "1a", 0.2422, 0, 0.9989], ["Pt", "1a", 0.4982, 0, 0.7484], ["Pt", "1a", 0.7384, 0, 0.4892], ["Pt", "1b", 0.1209, 0.5, 0.6332], ["Pt", "1b", 0.3707, 0.5, 0.3626], ["Pt", "1b", 0.6332, 0.5, 0.1307], ["Pt", "1b", 0.8802, 0.5, 0.8807], ["In", "1a", 0.4989, 0, 0.0008], ["In", "1a", 0.7492, 0, 0.7472], ["In", "1a", 0.9972, 0, 0.4972], ["In", "1b", 0.3703, 0.5, 0.6194], ["Al", "1a", 0.2478, 0, 0.2458], ["Al", "1b", 0.1222, 0.5, 0.8757], ["Al", "1b", 0.6216, 0.5, 0.3703], ["Al", "1b", 0.876, 0.5, 0.1239]], "relaxed_in": "r²SCAN", "starting_structure": "a calculated one from the Open Quantum Materials Database"}, "ground_state": {"method": "r²SCAN", "program": "our DFT code", "energy_above_hull_meV_per_atom": 21, "magnetic_order": "none"}, "notes_on_the_results": {"notes": ["The remaining notes are on the crystal's structure and ground state.", "The ground state's band edges weren't searched for again with spin–orbit coupling, so its gap with that may be too wide."]}, "run_times": {"this_property": ["Our DFT code, r²SCAN single point with density of states (24 atoms, 63 k-points, 468-point k-mesh for the density of states): 1.8 min on 16 vCPUs (AMD EPYC)."]}}